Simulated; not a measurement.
{"fragment": "MoH2Cp2", "formula": "MoC10H12", "covered_by": "H*, 20 in the cell, or 11.4 a nm²", "abbreviations": {"Cp": "cyclopentadienyl, C5H5"}, "face": "Mo(110)", "about": "Part of a network of reactions for the thermal atomic layer deposition of Mo on itself. The slab was cut from the crystal at rev-vdW-DF2's lattice (a = 3.149 Å), and is 6.7 Å thick, with its lowest 50% of atoms held. In rev-vdW-DF2's tests of this slab with Cl, CO and an adatom, a finer k-mesh than the energies' moved an energy of adsorption by up to 0.03 eV (1.5%), a wider cell (where the site was the same) by 0.02 eV (0.8%), and more held layers by 0.02 eV (0.9%), where the percentages are of those energies' mean size. ", "method": "Plane-wave PAW DFT in our DFT code. rev-vdW-DF2 made the structures and vibrations, from starts that learned potentials proposed, and r²SCAN+rVV10, optB88-vdW and RPBE are single points on those structures. optB88-vdW is close kin to rev-vdW-DF2, so their agreement shows little. RPBE has no dispersion, so it binds large fragments too weakly, to the slab and to each other. A star marks what is adsorbed. Energies are electronic, with no zero-point energy unless they say so. PET-MAD ran with D3 dispersion. The slab is Mo100, with its lowest 50 atoms held, in a cell of 1.75 nm² by 25 Å, with a dipole correction. Its k-mesh is 2×2 shifted for structures and 3×3 for energies, which are extrapolated from a Gaussian smearing of 0.2 eV. Each energy had a search for lower electronic states. rev-vdW-DF2's also tested for a magnet, and the other methods have spin only where it found one. In a bond or a structure the slab's atoms are marked (s) and the layer's (l), and z is from the slab's highest atom under the layer alone. Atoms count as bonded within 1.22 times the sum of their covalent radii plus 0.1 Å, and hollows of different stacking aren't told apart. Wavenumbers are with the slab held still, so by the reduced mass the stretch of a bond to one of its atoms is too low, by up to about half where that atom is much the lighter. The layer is held still too, so the stretch of a heavy atom's bond to one of its light atoms can be several times too low. The layer's copies are spectators, and whatever the equation names is added to them. Every structure has that same count, which stay whole on the slab but are arranged anew, and its energy is taken against the layer alone, as its own search arranged it, which needn't be the lowest way. What is added can squeeze the spectators into the rest of a small cell, which can cost more than on a wide face at this coverage. Only a metal atom that is added, bare or in a complex, may bond to spectators, and not if one of its ligands is their like. Any other bond to one counts as another species, and so as another step. Whether such a layer would form, or last at a process's temperature, isn't tested here.", "the_layer_alone_in_rev-vdW-DF2": {"copies_by_their_bonds": {"H to 3 Mo": 20}}, "known_errors": ["Against 9 binding energies of H, O and small molecules on Ru, Rh and Ir, derived from measurements, the mean absolute error was 0.33 eV (29% of the mean size) in rev-vdW-DF2, 0.49 (43%) in r²SCAN+rVV10, 0.33 (29%) in optB88-vdW and 0.29 (25%) in RPBE. In rev-vdW-DF2, all of them were too strong. RPBE's error is mostly that of NH₃ and two alkanes, which it binds too weakly or not at all. In rev-vdW-DF2, 7 differences between them of over 0.2 eV (0.61 on average) were 25% off, and 100% had the right sign. So rev-vdW-DF2 missed our pass mark (0.2 eV and 25%, with differences under 50% off and 85% right in sign). Trends between faces are barely tested. No measured case had a halogen, a precursor or a large ligand, or was on Mo or a compound.", "In all 26 whole reactions that were checked against tabulated enthalpies (of metal halides, carbonyls and RuO₄), all four methods put the way from the gaseous precursor to the film too far uphill, by a mean 1.6 to 1.9 eV a molecule (47% to 57% of the mean size). Their spread doesn't show this error, and how it's shared among the steps is unknown.", "That check is of clean faces. Among spectators only two values were checked, water's binding among O on Ru and CO's barrier to burning among O on Rh (with 0.44 of a layer, against the measured 0.5), and the mean absolute error was 0.18 eV (20% of the mean size) in rev-vdW-DF2, 0.33 (37%) in r²SCAN+rVV10, 0.18 (21%) in optB88-vdW and 0.27 (30%) in RPBE. These are too few for a pass.", "A lower arrangement may exist. A fragment that is no step's reactant has seldom had such a start.", "Of 161 random states and tops on covered faces, a search twice as long from another seed found one lower by over 0.1 eV for 29 (18%), by 1.12 eV at most, and only a higher one for 25. It found one for 1 of the 2 that had none.", "In 14 random cases with no spin in the narrower cells, VASP's r²SCAN+rVV10 gave the saddles' heights over their two ends within 0.008 eV of this program's on average (1.0% of their mean size), and 0.04 eV at worst."], "search": "The learned potential PET-MAD relaxed 56 starts, and then 32 changes to the lowest. The starts brought the free molecule down onto the layer or into a hole in it, or took its poses from the clean face, so a lower form may lie behind a barrier. One more had DFT's state on the clean face, held while the spectators settled. Another learned potential relaxed the lowest again. DFT relaxed 7 of the proposed structures. The given state is from one that was taken from the path of a step.", "reaction": "MoH2Cp2(g) → MoH2Cp2*", "its_energy_eV": {"covered": {"rev-vdW-DF2": -3.56, "r²SCAN+rVV10": -3.94, "optB88-vdW": -3.35, "RPBE": -1.22, "range": "2.72 eV, 90% of their mean size (0.59 eV without RPBE)", "signs": "agree"}, "clean": {"rev-vdW-DF2": -4.62, "r²SCAN+rVV10": -5.03, "optB88-vdW": -4.42, "RPBE": -2.34}}, "rise_from_the_clean_face_eV": {"rev-vdW-DF2": 1.06, "r²SCAN+rVV10": 1.08, "optB88-vdW": 1.07, "RPBE": 1.12, "range": "0.06 eV, 6% of their mean size (0.02 eV without RPBE)", "signs": "agree"}, "entrance": "PET-MAD pressed the molecule through the layer onto the slab and lifted it off in several ways, and DFT relaxed only the highest point of the lowest one or two, with the height of its centre held and springs that keep its bonds from stretching far, which can raise it. A point whose layer then moved by over 0.8 Å is passed over, so the easiest way in may be lower. It lay 3.5 Å from the slab, and at -0.57 eV against the free molecule in rev-vdW-DF2. So no clear barrier over the gas was seen, but the potential may hide one further in.", "in_rev-vdW-DF2": {"bonded": "Mo to 4 Mo; C to 1 Mo (×2); C to 2 Mo (×3); H to 1 Mo (×2)", "bonded_on_the_clean_face": "Mo to 4 Mo; C to 2 Mo (×4); C to 1 Mo; H to 1 Mo (×2)", "bonds_to_the_slab_Å": {"Mo1–Mo(s)": [2.69, 2.88, 2.91, 3.36], "C12–Mo(s)": [2.16], "C14–Mo(s)": [2.35, 2.56], "C16–Mo(s)": [2.32], "C18–Mo(s)": [2.35, 2.68], "C20–Mo(s)": [2.33, 2.67], "H22–Mo(s)": [1.94], "H23–Mo(s)": [1.93]}, "own_bonds_Å": {"Mo1–C2": 2.41, "Mo1–C4": 2.34, "C2–C4": 1.42, "Mo1–C6": 2.29, "C4–C6": 1.43, "Mo1–C8": 2.31, "C6–C8": 1.44, "Mo1–C10": 2.36, "C2–C10": 1.42, "C8–C10": 1.43, "Mo1–C12": 2.34, "Mo1–H13": 1.97, "C12–C14": 1.48, "C14–C16": 1.48, "C16–C18": 1.48, "C12–C20": 1.48, "C18–C20": 1.47, "Mo1–H22": 1.78, "Mo1–H23": 1.86}, "bader_charge_e": -1.13, "bader_charges_e": {"Mo1": 0.95, "C2": -0.12, "C4": -0.12, "C6": -0.15, "C8": -0.14, "C10": -0.12, "C12": -0.33, "C14": -0.24, "C16": -0.22, "C18": -0.23, "C20": -0.23}, "work_function_eV": {"the_layer_alone": 4.84, "with_it": 3.98}, "wavenumbers_cm-1": "47 62 79 108 120 125 150 217 223 262 276 320 326 344 409 546 554 562 577 586 653 718 722 760 774 780 785 803 804 816 819 832 867 889 892 918 940 945 988 991 1009 1014 1045 1049 1061 1087 1104 1140 1205 1236 1243 1257 1263 1299 1338 1355 1408 1409 1540 2550 3042 3049 3065 3076 3130 3133 3143 3146 3153", "to_the_nearest_spectators_Å": ["H22–H(l) 2.01", "H3–H(l) 2.10", "H19–H(l) 2.28"], "structure_Å": "Mo1 0.00 0.00 2.26; C2 1.85 -1.10 3.35; H3 2.64 -1.64 2.85; C4 1.85 0.28 3.67; H5 2.64 0.99 3.42; C6 0.64 0.58 4.38; H7 0.38 1.54 4.82; C8 -0.11 -0.64 4.47; H9 -1.07 -0.77 4.98; C10 0.63 -1.66 3.82; H11 0.32 -2.70 3.69; C12 -2.01 1.21 2.23; H13 -1.52 0.84 3.19; C14 -3.39 0.70 2.04; H15 -3.66 -0.26 2.48; C16 -4.32 1.84 2.06; H17 -5.25 1.77 2.64; C18 -3.51 3.08 2.07; H19 -3.83 3.96 2.63; C20 -2.10 2.68 2.08; H21 -1.33 3.31 2.54; H22 -1.27 -1.20 1.90; H23 0.44 1.72 1.68; Mo(s) 1.89 -1.60 -0.01; Mo(s) 1.06 1.01 0.00; Mo(s) -0.83 -1.66 0.06; Mo(s) -1.72 0.92 0.10; Mo(s) -4.42 0.92 -0.06; Mo(s) -5.27 3.45 0.08; Mo(s) -2.61 3.48 -0.06; H(l) -2.31 -2.68 1.02; H(l) 3.20 -2.55 1.04; H(l) -4.94 5.21 1.09"}, "doubts": ["Some of these results are doubtful; see the notes after them."], "notes_on_the_results": {"doubts": ["MoH2Cp2* has a ring that lies on the surface, and holds its Mo by only one carbon, so it's well on the way to splitting.", "In rev-vdW-DF2 1 of 7 starts of MoH2Cp2* didn't stay as they were. The lowest of those became MoH2(cyclo[CCHCHCHCH])(Cp)* + H*, 0.32 eV above the given state, which may be short-lived.", "MoH2Cp2* on the clean face has a ring that lies on the slab, and holds its Mo by only one carbon, so it's well on the way to splitting.", "In rev-vdW-DF2 2 of 5 starts of MoH2Cp2* on the clean face didn't stay as they were. The lowest of those became MoH2(cyclo[CCHCHCHCH])(Cp)* + H*, 0.69 eV below the given state, which may be short-lived.", "On PET-MAD 19 of 64 starts of MoH2Cp2* on the clean face broke up, so it may split as it lands. Its state is only the lowest that stayed whole."]}, "run_times": ["a search for a fragment's layers with the learned potential PET-MAD (142 atoms): 2,122 s on 16 vCPUs (AMD EPYC).", "anneals by molecular dynamics, and relaxations with a learned potential, and not DFT (120 atoms): 104 s on one shared H100.", "relaxations with a learned potential, and not DFT, 2 runs (120 to 143 atoms): 1 s each on one shared H100.", "rev-vdW-DF2 relaxation of a slab in our DFT code, 11 runs (120 to 143 atoms): 72 to 1,377 s each on 16 vCPUs (AMD EPYC, Intel Xeon).", "rev-vdW-DF2 single point on a slab in our DFT code, with a search for lower electronic states, 6 runs (120 to 143 atoms): 46 to 1,397 s each on 16 vCPUs (AMD EPYC, Intel Xeon).", "a search for a fragment's poses with the learned potential PET-MAD (123 atoms): 732 s on 16 vCPUs (AMD EPYC).", "a search for a fragment's poses among spectators with the learned potential PET-MAD, 2 runs (143 atoms): 1,099 to 2,086 s each on 16 vCPUs (AMD EPYC, Intel Xeon).", "a search for spectators' places around a held fragment with the learned potential PET-MAD (143 atoms): 153 s on 16 vCPUs (AMD EPYC).", "r²SCAN+rVV10 single point on a slab in our DFT code, with a search for lower electronic states, 3 runs (120 to 143 atoms): 262 to 413 s each on 16 vCPUs (AMD EPYC).", "optB88-vdW single point on a slab in our DFT code, with a search for lower electronic states, 3 runs (120 to 143 atoms): 72 to 152 s each on 16 vCPUs (AMD EPYC).", "RPBE single point on a slab in our DFT code, with a search for lower electronic states, 3 runs (120 to 143 atoms): 77 to 149 s each on 16 vCPUs (AMD EPYC, Intel Xeon).", "rev-vdW-DF2 force constants of an adsorbate by finite differences in our DFT code, 4 runs (143 atoms): 1,183 to 2,679 s each on 16 vCPUs (AMD EPYC, Intel Xeon).", "rev-vdW-DF2 relaxation with a molecule's height held in our DFT code, with the learned potential PET-MAD choosing the steps, 2 runs (143 atoms): 454 to 1,088 s each on 16 vCPUs (AMD EPYC).", "rev-vdW-DF2 single point on a slab in our DFT code, with a search for lower electronic states (143 atoms): 445 s on 32 vCPUs (AMD EPYC).", "r²SCAN+rVV10 single point on a slab in our DFT code, with a search for lower electronic states (143 atoms): 554 s on 32 vCPUs (AMD EPYC).", "optB88-vdW single point on a slab in our DFT code, with a search for lower electronic states (143 atoms): 524 s on 32 vCPUs (AMD EPYC).", "RPBE single point on a slab in our DFT code, with a search for lower electronic states (143 atoms): 305 s on 32 vCPUs (AMD EPYC)."]}